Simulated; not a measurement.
{"formula": "Na2PuBr5", "space_group": "Cmcm", "property": "Bader charges", "method": {"name": "r²SCAN+U (U = 1 eV on Pu), with Bader's analysis of the density", "program": "our DFT code", "known_error": "In our tests on over 100 crystals, our DFT code's and VASP's mean charges of an element differed by 0.01 e in the median, and by about 0.3 e at most, in perchlorates, where our DFT code's match a calculation with all the electrons."}, "notes": ["A Bader charge is not an oxidation state: in a salt it's usually smaller, and in an alloy it also counts how the atoms share the space.", "Our own script averages the atoms' charges, and gives any maximum of the density on a bond between two like atoms of a non-metal or metalloid to those atoms.", "The values leave out spin–orbit coupling.", "The remaining notes are on the crystal's structure and ground state.", "r²SCAN+U can choose the wrong magnetic order, or give one to a crystal that really has none."], "caution": "The crystal's structure or ground state is in some doubt; see the notes after the results.", "structure": {"cell": {"a": 5.762, "b": 14.187, "c": 14.379}, "sites": [["Na", "8f", 0, 0.1502, 0.0548], ["Pu", "4c", 0, 0.8066, 0.25], ["Br", "4c", 0, 0.2594, 0.25], ["Br", "8f", 0, 0.0467, 0.6193], ["Br", "8f", 0, 0.3151, 0.5859]], "relaxed_in": "r²SCAN+U (U = 1 eV on Pu)", "starting_structure": "a calculated one from the Alexandria database"}, "values": {"mean_charges_e": {"Na": 0.89, "Pu": 1.96, "Br": -0.75}, "mean_basin_volumes_Å3": {"Na": 10.2, "Pu": 22.1, "Br": 43.8}}, "ground_state": {"method": "r²SCAN+U", "program": "our DFT code", "energy_above_hull_meV_per_atom": 43, "magnetic_order": "ferromagnetic", "kind_of_order_is_decided_in_this_method": false}, "notes_on_the_results": {"notes": ["The basins leave out 11% of the cell, where the density is under 0.001 electrons per bohr³.", "The remaining notes are on the crystal's structure and ground state.", "The ground state's moments on plutonium are the spins alone, without the orbital moments that spin–orbit coupling brings. The real moments on plutonium, and their order, may be quite different, or they may vanish.", "The magnetic order is undecided, since the lowest states are too close to rank with confidence."]}, "run_times": {"this_property": ["Our DFT code, r²SCAN+U single point with Bader charges (16 atoms, 80 k-points, spin-polarised): 90 s on 16 vCPUs (Intel Xeon)."]}}